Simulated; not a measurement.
{"formula": "CoRh5S8", "space_group": "F-43m", "property": "relaxed structure and formation energy", "method": {"name": "r²SCAN", "program": "dft", "known_error": "On compounds other than oxides and halides in our tests, it missed measured formation enthalpies by 0.06 eV per atom and volumes by 1.6% on average. Its competing phases and elements may have used any of our builds. Put on one zero, their energies agreed within 0.13 meV per atom in nine of ten, but about one magnetic run in fifty ended in another state."}, "notes": ["A learned potential took the relaxation's first steps, and DFT finished it. No distortion of lower symmetry was looked for, except any that an order of spins or orbitals brings, so the crystal may be unstable against one.", "The hull is built from a list of measured and predicted phases of these elements, in the same method. Most of those were relaxed by a learned potential and then loosely by DFT, which in a few left the potential's cell as it was.", "In our tests the cohesive energies of 22 transition metals missed by 0.4 eV per atom on average, and a compound carries its elements' errors in proportion.", "A label such as Rh1 counts that element's sites, in the structure's order.", "The formation energy is relative to ferromagnetic fcc Co (lower in r²SCAN than its usual form), fcc Rh and orthorhombic S₈.", "Our list of phases has no other structure of this formula, so none was compared.", "r²SCAN's large moments can open a gap in a chalcogenide or pnictide of Fe, Co or Ni that is really a metal, as FeSe is, though a real gap may also be over twice as wide.", "The calculation leaves out spin–orbit coupling, which is strong on Rh, and can change or remove the moments, and with them the order and any gap.", "r²SCAN can choose the wrong magnetic order, or give one to a crystal that really has none."], "structure": {"cell": {"a": 9.83}, "sites": [["Co", "4a", 0, 0, 0], ["Rh", "4c", 0.25, 0.25, 0.25], ["Rh", "16e", 0.625, 0.625, 0.625], ["S", "16e", 0.3854, 0.3854, 0.3854], ["S", "16e", 0.8671, 0.8671, 0.8671]], "relaxed_in": "r²SCAN", "before_relaxation": {"source": "a calculated one from the Alexandria database", "space_group": "F-43m", "cell": {"a": 9.76}, "sites": [["Co", "4a", 0, 0, 0], ["Rh", "4c", 0.25, 0.25, 0.25], ["Rh", "16e", 0.6287, 0.6287, 0.6287], ["S", "16e", 0.3839, 0.3839, 0.3839], ["S", "16e", 0.8733, 0.8733, 0.8733]]}}, "values": {"formation_energy_eV_per_atom": -0.567, "energy_above_hull_meV_per_atom": 48, "cohesive_energy_eV_per_atom": 4.54, "band_gap_eV": 0.09, "gap_is_direct": false, "least_direct_gap_eV": 0.37, "density_g_per_cm3": 5.8, "volume_Å3_per_atom": 16.96, "magnetic_order": "ferrimagnetic", "kind_of_order_is_decided_in_this_method": true, "net_moment_μB_per_formula_unit": 0.0, "dimensions_of_bonding": 3, "is_polar": false, "nearest_neighbours_Å": {"Co–S": 2.26, "Rh–S": 2.3}, "neighbours": {"Co": "4 S at 2.26 Å [CoS₄ tetrahedron]", "Rh1": "4 S at 2.30 Å [RhS₄ tetrahedron]", "Rh2": "6 S (3 at 2.36 and 3 at 2.38 Å) [RhS₆ octahedron, angles 85 to 94°]", "S1": "4 Rh (1 at 2.30 and 3 at 2.36 Å)", "S2": "1 Co at 2.26 Å and 3 Rh at 2.38 Å"}, "shortest_distances_of_other_pairs_Å": {"Rh–Rh": 3.47}, "lowest_mixture_of_other_formulas": [{"formula": "Rh3S4", "space_group": "C2/m", "share_of_atoms": 0.5, "formation_energy_eV_per_atom": -0.619, "structure_is_from": "the Materials Project"}, {"formula": "CoRh2S4", "space_group": "Fd-3m", "share_of_atoms": 0.5, "formation_energy_eV_per_atom": -0.61, "structure_is_from": "the Materials Project"}], "energy_above_that_mixture_meV_per_atom": 48}, "notes_on_the_results": {"notes": ["Through its 4 S, Co shares corners with 12 Rh. Through its 4 S, Rh1 shares corners with 12 Rh (Rh–S–Rh 122°). Through its 6 S, Rh2 shares edges with 6 Rh, and corners with 3 Co and 3 Rh (Rh–S–Rh 122°).", "The band gap runs from the top of the valence bands at W in the spin of the negative moments to the bottom of the conduction bands at a point near k = (0.75, 0.25, 0.25) in the other. At their nearest, the two edges' k-points lie 0.28 Å⁻¹ apart. The least direct gap within one spin lies at W. Here k is in the reciprocal axes of the conventional cell."]}, "run_times": {"relaxation_and_ground_state": ["The learned potential PET-OMat, first guess at the structure, which DFT may not use (14 atoms): 12 s on 4 vCPUs (AMD EPYC).", "r²SCAN single point (14 atoms, 4×4×4 k-mesh, spin-polarised): 41 s on 4 vCPUs (AMD EPYC).", "r²SCAN relaxation (14 atoms, 6×6×6 k-mesh, spin-polarised, 7 steps): 19 s on 16 vCPUs (AMD EPYC).", "r²SCAN relaxation (14 atoms, 5×5×5 k-mesh, 6 steps): 18 s on 4 vCPUs (AMD EPYC).", "r²SCAN single point, 8 runs: from 6 s (14 atoms, 4×4×4 k-mesh, light settings) to 32 s (28 atoms, 32 k-points, spin-polarised, light settings) on 4 vCPUs (AMD EPYC), summing to 2.1 min.", "r²SCAN single point, 2 runs (spin-polarised, light settings): 16 s (28 atoms, 32 k-points) and 21 s (56 atoms, 16 k-points) on 16 vCPUs (AMD EPYC).", "r²SCAN single point with band energies, 2 runs (14 atoms, 6×6×6 k-mesh, spin-polarised): 11 s (bands at 18 k-points) and 16 s (bands at 31 k-points) on 16 vCPUs (AMD EPYC).", "Together these used 35 vCPU-minutes."]}}